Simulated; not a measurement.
{"material": "amorphous Si₅₉Ca₂₆B₁₅ oxynitride with 39% N", "nominal_atomic_percent": {"B": 6.27, "Ca": 10.86, "N": 22.7, "O": 35.51, "Si": 24.65}, "how_its_cells_were_made": "The learned potential PET-MAD-S 1.6 cooled 6 melts of about 98 atoms (starting temperature 3600 to 4400 K) at 100 to 120 K/ps, with its pressure corrected to DFT's, to 45% of their starting temperature, and then to 300 K in a few ps. VASP, in r²SCAN+rVV10 without spin, then relaxed each glass's atoms and volume at 0 K. Springs kept the hot anions from pairing. So fast a quench leaves more disorder than a real glass has, and the composition may really crystallise or unmix.", "caution": "Some of these results are doubtful; see the notes after them.", "cell": "Number 2 of 6. One cell's values scatter about the glass's.", "atoms_in_the_cell": {"B": 6, "Ca": 10, "N": 22, "O": 34, "Si": 24}, "structure": {"method": "A learned potential's quench, last relaxed in r²SCAN+rVV10 by our DFT code.", "cubic_cell_side_angstrom": 10.798, "positions_angstrom": {"B": [[1.19, 8.34, 3.97], [4.14, 5.72, 1.49], [3.41, 0.22, 10.02], [2.58, 7.33, 2.53], [4.04, 5.84, 8.38], [2.97, 3.8, 0.68]], "Ca": [[2.87, 6.56, 5.79], [6.03, 0.29, 0.59], [0.49, 2.95, 9.79], [9.32, 7.53, 10.15], [7.79, 5.54, 3.96], [1.13, 4.63, 2.92], [3.74, 10.48, 3.11], [1.82, 6.89, 10.37], [2.32, 10.48, 6.73], [2.44, 3.19, 6.14]], "N": [[4.14, 4.26, 1.43], [1.95, 2.92, 1.1], [4.1, 6.87, 9.2], [3.4, 0.46, 0.55], [3.75, 4.76, 7.66], [8.2, 6.27, 1.3], [5.26, 6.61, 1.39], [6.6, 1.39, 4.57], [0.95, 9.59, 4.28], [8.46, 9.61, 7.82], [9.34, 4.11, 2.59], [7.74, 3.46, 8.14], [3.61, 0.2, 8.71], [8.99, 1.7, 6.08], [8.94, 5.18, 6.05], [3.3, 8.45, 2.16], [7.38, 1.93, 1.88], [6.35, 0.48, 9.06], [6.59, 10.68, 6.4], [1.61, 7.1, 3.6], [9.0, 3.65, 0.08], [5.91, 8.56, 7.95]], "O": [[10.25, 1.16, 3.81], [2.18, 2.72, 8.36], [10.14, 8.11, 6.35], [8.77, 10.05, 5.07], [5.72, 9.51, 2.16], [10.36, 3.46, 7.55], [6.61, 5.95, 7.25], [4.97, 7.21, 5.63], [4.9, 8.92, 10.65], [2.8, 4.43, 10.22], [1.05, 1.35, 5.95], [4.0, 0.24, 5.21], [0.27, 9.87, 8.08], [1.1, 5.25, 6.28], [0.01, 3.46, 4.95], [8.58, 5.58, 8.96], [4.9, 1.88, 6.95], [4.65, 2.69, 9.37], [7.54, 7.88, 5.83], [1.67, 0.66, 2.58], [0.08, 5.66, 0.74], [9.45, 10.05, 10.24], [0.67, 8.67, 0.25], [4.74, 1.97, 2.78], [2.82, 6.13, 1.76], [10.2, 10.2, 1.99], [9.57, 1.32, 8.69], [6.57, 4.74, 10.49], [3.22, 3.95, 4.04], [0.72, 0.71, 0.14], [1.95, 8.26, 6.9], [0.23, 7.23, 8.73], [5.98, 3.89, 3.45], [6.78, 7.33, 10.13]], "Si": [[6.16, 7.43, 6.63], [4.36, 3.59, 2.98], [3.39, 3.62, 8.88], [7.89, 4.22, 9.69], [8.0, 5.13, 7.42], [6.71, 6.18, 0.52], [2.01, 1.26, 1.08], [4.95, 1.3, 8.53], [10.49, 4.53, 6.22], [10.52, 1.86, 5.25], [9.43, 5.14, 1.19], [6.76, 10.07, 7.96], [10.76, 10.05, 0.48], [0.49, 8.24, 7.53], [9.03, 2.45, 7.61], [8.59, 2.98, 1.62], [0.33, 10.72, 3.23], [9.65, 10.46, 8.66], [6.36, 2.24, 3.17], [4.81, 8.38, 1.45], [7.84, 0.57, 5.45], [5.37, 7.92, 9.43], [5.37, 0.85, 5.74], [8.75, 8.89, 6.24]]}}, "density": {"method": "The volume that VASP's r²SCAN+rVV10 gave after the learned potential's quench.", "known_error": "It was 4% from the measured density (root mean square) in 45 oxide glasses and dense films.", "g_per_cm3": 2.63}, "thermal_conductivity": {"method": "Calculated by the harmonic theory of Allen and Feldman, in r²SCAN+rVV10 without spin, by our plane-wave PAW DFT code. That relaxed the cell's atoms again at its volume, to 0.003 eV/Å, and found its force constants by perturbation theory, at 500 eV and Γ. They were interpolated to 4×4×4 wavevectors, with the long-ranged forces of the Born charges. A mode's diffusivity sums its couplings to the others by the heat flux, and we gave that sum's delta function a Gaussian's standard deviation of 1.6 meV, which is four spacings of the lower half of the modes. The modes have Bose–Einstein statistics, and the structure is frozen at every temperature. Anharmonicity, the long free paths of sound waves, any electrons' heat and a film's interfaces are left out.", "known_error": "It usually reads low, and it failed its check on films. For about 55 bulk oxide glasses at room temperature, it gave a median 0.8 of the measured value, and 0.65 to 1.1 for eight in ten. About a quarter of those were measured as diffusivities, which we multiplied by our own heat capacities. For 19 oxide and nitride films the median was 0.8 too, but that range was 0.5 to 1.6, and it predicted the changes between one laboratory's films no better than assuming none. In–Zn and In–Ga–Zn oxides read 0.45 to 0.75, and no oxide of Hf or Zr could be checked. Other temperatures are nearly unchecked, and the cold values can be much lower still, as Si₃N₄'s was at 100 K.", "at_300_k_w_per_m_k": 0.742, "along_x_y_and_z_at_300_k_w_per_m_k": [0.703, 0.773, 0.751], "by_temperature_w_per_m_k": {"100 K": 0.384, "150 K": 0.526, "200 K": 0.622, "250 K": 0.691, "300 K": 0.742, "400 K": 0.812, "500 K": 0.856, "600 K": 0.884}}, "dielectric_response": {"method": "Perturbation theory in r²SCAN+rVV10 by our DFT code, on a shifted 2×2×2 mesh, with the ions' part from the harmonic modes at Γ. One soft mode can dominate that part in a cell.", "known_error": "These weren't themselves checked against measurements. In 356 oxide cells both constants were a median 2% above those of a method in VASP, whose static constant erred by about 25% against measured oxides. That one was 1.6 to 1.8 times too high for five of nine films with much La or Zr, and only 0.4 to 0.6 of the four highest measured constants, those of Nb₂O₅, SrTa₂O₆, LaLuO₃ and a bismuth borate.", "electronic_dielectric_constant": 2.95, "static_dielectric_constant": 8.16, "mean_born_charges_e": {"B": 1.72, "Ca": 2.44, "N": -2.06, "O": -1.81, "Si": 3.0}}, "notes_on_the_results": {"caution": ["In this cell, as last relaxed in r²SCAN+rVV10 by our DFT code, boron has only two neighbours within 2 Å at 3 of 6 sites. The learned potential's fast quench often leaves such atoms, which a real glass needn't have. In r²SCAN+rVV10, cells with them typically have a harmonic mode at 1,800 to 2,100 cm⁻¹, which cells without them lack."]}, "run_times": ["r²SCAN+rVV10 relaxation, perturbation theory with a field and Allen–Feldman sums in our DFT code (96 atoms): 433 s on 16 vCPUs (AMD EPYC)."]}